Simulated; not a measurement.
{"formula": "Au5In2", "space_group": "C2/m", "property": "electric field gradients and quadrupole couplings", "method": {"name": "r²SCAN", "program": "dft", "known_error": "These runs use's own PAW data, which differ from the ground state's."}, "notes": ["The gradients are for atoms at rest. Vzz is the tensor's principal value of largest size. A coupling is the size of eQVzz/h, for the isotope's tabulated quadrupole moment Q (Stone, IAEA, INDC(NDS)-0833, 2021). A site's number counts its element's sites in the structure's order.", "Spin–orbit coupling is left out, which can move the gradients at and beside Au and In. In our tests it moved some heavy elements' by next to nothing, and Bi's in Bi₂Se₃ by over half."], "caution": "Some of these results are doubtful; see the notes after them.", "structure": {"cell": {"a": 7.747, "b": 7.629, "c": 4.769, "beta": 104.06}, "sites": [["Au", "2a", 0, 0, 0], ["Au", "8j", 0.1053, 0.315, 0.7861], ["In", "4i", 0.2491, 0, 0.6245]], "relaxed_in": "r²SCAN", "starting_structure": "a calculated one from the Alexandria database"}, "values": {"sites": {"Au1": {"Vzz_1e21_V_per_m2": 18.7, "asymmetry": 0.93, "Vzz_axis": "towards a neighbouring In", "isotope": "197Au", "quadrupole_coupling_size_MHz": 247, "highest_NQR_line_MHz": 140}, "Au2": {"Vzz_1e21_V_per_m2": -10.4, "asymmetry": 0.6, "Vzz_axis": "at 23° to its shortest bond (to Au)", "isotope": "197Au", "quadrupole_coupling_size_MHz": 138, "highest_NQR_line_MHz": 72.9}, "In": {"Vzz_1e21_V_per_m2": 9.51, "asymmetry": 0.89, "isotope": "115In", "quadrupole_coupling_size_MHz": 177, "highest_NQR_line_MHz": 27.6}}}, "ground_state": {"method": "r²SCAN", "program": "dft", "energy_above_hull_meV_per_atom": 29, "magnetic_order": "none"}, "notes_on_the_results": {"notes": ["By Löwdin's projections in the DFT code, Au1's d orbitals hold 9.72 electrons, and dxy + dx²−y² − (dxz + dyz)/2 − dz² is −0.03, with z along the axis of Vzz; Au2's d orbitals hold 9.70 electrons, and dxy + dx²−y² − (dxz + dyz)/2 − dz² is +0.02, with z along the axis of Vzz. These counts move charge from anions to cations, so they compare only between sites with like neighbours, and to about 0.03 electron. A positive imbalance makes Vzz more positive, but uneven p orbitals, which aren't counted, often outweigh it.", "The gradient at Au1 and Au2 is less sure than the known error says. Those of linear gold(I) were 11 to 38% too small, and those of square-planar gold(III) up to 1.9 mm/s off, most of all where the measured one is near zero.", "At In, a coarser mesh of k-points may change the gradient by up to a quarter, or by 0.04 × 10²¹ V/m² where it is small.", "Where the asymmetry is near 1, Vzz's sign and axis say little.", "The remaining notes are on the crystal's structure and ground state.", "The crystal's relaxation moved far from the starting structure.", "Another structure of this formula, one from Alexandria in space group C2/c, lies 13 meV per atom below the crystal."]}, "run_times": {"this_property": ["r²SCAN single point with electric field gradients (7 atoms, 3,024 k-points): 73 s on 16 vCPUs (Intel Xeon).", "r²SCAN single point with electric field gradients on a coarser k-mesh as a check (7 atoms, 1,500 k-points): 58 s on 4 vCPUs (Intel Xeon).", "r²SCAN single point (7 atoms, 726 k-points): 12 s on 16 vCPUs (Intel Xeon).", "Together these used 27 vCPU-minutes."]}}